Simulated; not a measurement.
{"material": "Two layers of GaSe, parallel, under a vertical pressure of 2 GPa", "series": ["Two layers of GaSe, parallel: the vertical pressure changes"], "method": "Plane-wave PAW DFT in VASP, with static nuclei and a dipole correction, for a free-standing stack. It's relaxed in r²SCAN+rVV10 at 480 eV and 12×12 k-points, and again in each of rev-vdW-DF2, optB86b-vdW and LDA, on that method's own lattice. The lattice is the lone layer's. HSE06-D3(BJ) gives single points on the r²SCAN+rVV10 structures, at 350 eV and 9×9 k-points. Levels are generalised Kohn–Sham ones, on the mesh and the lines of symmetry, or for HSE06 on its mesh and at the main method's edges and valleys. Spin–orbit coupling is left out unless it's named, and starts with spin were tried in r²SCAN+rVV10. Each layer's type of structure is assumed, and it may never have been made in that form. The whole upper layer is shifted along the cell's long diagonal, and at each shift only its mean place in the plane is held. Each stacking keeps its symmetry, which in the hollows is threefold. Barriers and stresses are read from a Fourier series through those energies and slopes. The pressure is a constant force on the outermost atoms, whose work the energies include. Real bilayers switch by moving their walls, so the barrier gives no coercive field. The FFT grids are set by hand, so that compared runs share them, and VASP warns wherever one is under its accurate size.", "definitions": "In the eclipsed stacking the facing anions lie over each other, and the hollow ones are a third and two thirds of the cell's long diagonal from it. A stacking's letters are its planes' sites from the bottom, with capitals for the anions and a space between layers. Two layers are parallel if the sites run the same way from the first plane of each to its second. The binding energy is against the layers alone on the same lattice, per area of one interface, and a spacing is between the facing planes of atoms. The potential's step is the electrostatic potential in the vacuum above less that below, and so is positive where the dipole points up. An electron's vacuum level is that much higher below than above. The polarisation is the dipole per area, which is ε₀ times the step. The moved electrons are those that cross the middle of a gap as the layers are put together.", "known_errors": ["Against measurements, r²SCAN+rVV10's mean absolute error, as a share of their mean, is 16% for the steps of BN's and four dichalcogenides' parallel stacks of 2 to 6 layers (chiefly Wang et al., arXiv:2108.07659, and Cao et al., arXiv:2407.20303; 14 values, mostly too low; 18% in changes between like cases, with 13 of 16 the right way; mark met); 2.8% for a BN bilayer's steps up to 1.7 GPa (arXiv:2609.30491; 5 values, mostly too high; 13% in changes between like cases, with 10 of 10 the right way; mark met); 6% for the splittings at K between the layers of WSe₂ (2 values; 36% in changes between like cases, with 1 of 1 the right way; mark met); 7% for bilayers' shear modes (10 values, mostly too low; 29% in changes between like cases, with 4 of 4 the right way; mark met); 6% for their breathing modes (7 values, mostly too low; 48% in changes between like cases, with 5 of 5 the right way; mark met); 51% for a shear wall's width in WS₂ (Weston et al., arXiv:1911.12664, who don't define it; 1 value, too high; mark missed); 0.3% for hexagonal layers' lattice constants, against their bulk crystals' (11 values, mostly too high; 2.2% in changes between like cases, with 53 of 53 the right way; mark met); 1.6% for the distances between layers' middles, against their bulk crystals' (13 values, mostly too high; 3.4% in changes between like cases, with 67 of 67 the right way; mark met). The marks are our own, and were set beforehand.", "Barriers and binding energies weren't checked against measurements. In an early sample of these bilayers, the bridge's energy differs from the RPA's by 6% (40 cases, and 30% at worst) in r²SCAN+rVV10, and by 77% (40 cases, mostly above, and 124% at worst) in HSE06-D3(BJ). Neither the RPA nor HSE06-D3(BJ) has its own spacings, on which that energy depends steeply.", "The LDA has no long-range dispersion. Its binding energies in an early sample of bilayers differ from r²SCAN+rVV10's by 34% (144 cases, mostly below, and 50% at worst).", "In an early sample, Quantum ESPRESSO differs from VASP by 7% (47 cases, mostly below, and at worst −9.9 against +1.9 mV) in the step, and 11% (56 cases, mostly below, and 18% at worst) in the bridge's energy. Each such percentage is the sum of the differences' sizes over the sum of the values'. A later case can differ by more than the sample's worst.", "A Janus layer's own step differs between the codes through Quantum ESPRESSO's potentials, which were made for PBE. In one MoSSe layer its step is 11% under VASP's with PseudoDojo's and 5% over with SG15's, while harder potentials move VASP's by under 2%.", "Band edges and gaps weren't checked against measurements. These methods' gaps, HSE06's included, are usually under a free layer's quasiparticle gap."], "layers_from_the_bottom": [{"layer": "GaSe", "structure": "of GaSe's type", "r²SCAN+rVV10": {"own_lattice_constant_A": 3.751, "strain_percent": 0.0, "size_of_its_own_step_V": 0.0}}], "symmetry": "The two hollow stackings are each other's mirror images, with the same energy and opposite dipoles. So only the first is listed, and the bridge and the eclipsed stacking have no vertical dipole.", "lattice_constant_A": {"r²SCAN+rVV10": 3.751, "rev-vdW-DF2": 3.783, "optB86b-vdW": 3.773, "LDA": 3.706}, "stackings": {"first hollow": {"sites": "AbbA BccB", "spacing_A": {"r²SCAN+rVV10": 3.012, "rev-vdW-DF2": 2.918, "optB86b-vdW": 2.92, "LDA": 2.827}, "potential's_step_mV": {"r²SCAN+rVV10": -32.9, "rev-vdW-DF2": -40.7, "optB86b-vdW": -40.3, "LDA": -49.4, "HSE06-D3(BJ)": -29.5}, "upward_force_left_on_the_upper_layer_eV_per_A_per_cell": {"HSE06-D3(BJ)": -0.114}, "electrons_moved_up_1e12_per_cm2": {"r²SCAN+rVV10": [1.35]}, "rise_of_the_mean_potential_at_the_atoms_between_the_layers_mV": {"r²SCAN+rVV10": -34.0, "rev-vdW-DF2": -42.2, "rev-vdW-DF2 with spin–orbit coupling": -42.1, "optB86b-vdW": -41.6, "LDA": -52.0, "HSE06": -29.9}, "shear_mode_of_rigid_layers_per_cm": {"r²SCAN+rVV10": 19.0, "rev-vdW-DF2": 19.6, "optB86b-vdW": 19.7, "LDA": 21.0}, "breathing_mode_of_rigid_layers_per_cm": {"r²SCAN+rVV10": 36.1, "rev-vdW-DF2": 36.4, "optB86b-vdW": 36.5, "LDA": 37.6}, "gap_eV": {"r²SCAN+rVV10": 1.896, "rev-vdW-DF2": 1.229, "rev-vdW-DF2 with spin–orbit coupling": 1.212, "optB86b-vdW": 1.312, "LDA": 1.427, "HSE06": 2.303}, "valence_and_conduction_edges_against_the_vacuum_above_eV": {"r²SCAN+rVV10": [-5.592, -3.696], "rev-vdW-DF2": [-5.547, -4.318], "rev-vdW-DF2 with spin–orbit coupling": [-5.526, -4.313], "optB86b-vdW": [-5.514, -4.202], "LDA": [-5.477, -4.05], "HSE06": [-5.829, -3.526]}, "their_places": {"r²SCAN+rVV10": ["0.14 of the way from Γ to K, with 49% and 51% on the layers from the bottom", "Γ, with 50% and 50% on the layers from the bottom"], "rev-vdW-DF2 with spin–orbit coupling": ["0.14 of the way from Γ to K, with 49% and 51% on the layers from the bottom", "Γ, with 50% and 50% on the layers from the bottom"], "HSE06": ["0.14 of the way from Γ to K, with 49% and 51% on the layers from the bottom", "Γ, with 50% and 50% on the layers from the bottom"]}}, "bridge": {"sites": "midway between the hollows", "energy_over_the_first_hollow_meV_per_cell": {"r²SCAN+rVV10": 30.52, "LDA": 33.87, "HSE06-D3(BJ)": 37.32}, "spacing_A": {"r²SCAN+rVV10": 3.11, "LDA": 2.95}, "upward_force_left_on_the_upper_layer_eV_per_A_per_cell": {"HSE06-D3(BJ)": -0.103}}, "eclipsed": {"sites": "AbbA AbbA", "energy_over_the_first_hollow_meV_per_cell": {"r²SCAN+rVV10": 161.52, "optB86b-vdW": 168.08, "LDA": 160.53, "HSE06-D3(BJ)": 200.01}, "spacing_A": {"r²SCAN+rVV10": 3.617, "rev-vdW-DF2": 3.548, "optB86b-vdW": 3.547, "LDA": 3.501}, "upward_force_left_on_the_upper_layer_eV_per_A_per_cell": {"HSE06-D3(BJ)": -0.1}}}, "sliding_between_the_hollows": {"change_in_the_step_from_the_first_to_the_second_mV": {"r²SCAN+rVV10": 65.7, "rev-vdW-DF2": 81.5, "optB86b-vdW": 80.6, "LDA": 98.7, "HSE06-D3(BJ)": 59.0}, "half_the_change_in_polarisation_pC_per_m": {"r²SCAN+rVV10": 0.291, "rev-vdW-DF2": 0.361, "optB86b-vdW": 0.357, "LDA": 0.437, "HSE06-D3(BJ)": 0.261}, "methods_agree_on_that_change's_sign": "yes", "barrier_from_the_lower_hollow_meV_per_cell": {"r²SCAN+rVV10": 30.52, "LDA": 33.87}, "barrier_from_the_lower_hollow_meV_per_A2": {"r²SCAN+rVV10": 2.505, "LDA": 2.847}, "largest_shear_stress_out_of_the_lower_hollow_MPa": {"r²SCAN+rVV10": 586.0, "optB86b-vdW": 602.0, "LDA": 671.0}}, "lone_wall_between_opposite_domains": {"model": "These are worked out from each method's sliding curve and the layer's stiffness, by the continuum Frenkel–Kontorova model of two flat sheets that share the strain, and not from a cell with a wall in it. A shear wall runs along the slip, and a tensile one across it. The width is the slip over its steepest gradient.", "layer's_C11_and_C12_N_per_m": {"r²SCAN+rVV10": [84.3, 20.4], "rev-vdW-DF2": [72.4, 16.2], "optB86b-vdW": [73.6, 16.7], "LDA": [80.8, 19.1]}, "shear_wall's_energy_eV_per_nm": {"r²SCAN+rVV10": 1.013, "rev-vdW-DF2": 0.975, "optB86b-vdW": 0.982, "LDA": 1.056}, "shear_wall's_width_nm": {"r²SCAN+rVV10": 3.06, "rev-vdW-DF2": 2.83, "optB86b-vdW": 2.83, "LDA": 2.78}, "tensile_wall's_energy_eV_per_nm": {"r²SCAN+rVV10": 1.645, "rev-vdW-DF2": 1.565, "optB86b-vdW": 1.579, "LDA": 1.709}, "tensile_wall's_width_nm": {"r²SCAN+rVV10": 4.96, "rev-vdW-DF2": 4.55, "optB86b-vdW": 4.56, "LDA": 4.5}}, "r²SCAN+rVV10_along_the_long_diagonal": {"shift_from_the_eclipsed_stacking_A": [0.0, 1.083, 2.166, 2.707, 3.248], "energy_meV_per_cell": [161.52, 95.23, 0.0, 17.04, 30.52], "spacing_A": [3.617, 3.345, 3.012, 3.069, 3.11], "potential's_step_mV": [0.0, -6.0, -32.9, -21.5, 0.0]}, "r²SCAN+rVV10_structure_in_the_first_hollow": {"cell_A": [[3.2484, -1.8754, 0.0], [3.2484, 1.8754, 0.0], [0.0, 0.0, 27.0]], "fractional_positions": {"Se": "0.0000 0.0000 0.2699; 0.0000 0.0000 0.4442; 0.3333 0.3333 0.5558; 0.3333 0.3333 0.7301", "Ga": "0.3333 0.3333 0.3123; 0.3333 0.3333 0.4017; 0.6667 0.6667 0.5983; 0.6667 0.6667 0.6877"}}, "run_times": ["r²SCAN+rVV10 relaxation in VASP, 3 runs (4 atoms): 151 to 407 s each on 8 vCPUs (AMD EPYC, Intel Xeon).", "r²SCAN+rVV10 relaxation in VASP, 4 runs (4 to 8 atoms): 359 to 583 s each on 16 vCPUs (AMD EPYC, Intel Xeon).", "r²SCAN+rVV10 relaxation in VASP, 4 runs (8 atoms): 516 to 808 s each on 32 vCPUs (AMD EPYC, Intel Xeon).", "r²SCAN+rVV10 single point and bands in VASP (8 atoms): 255 s on 32 vCPUs (AMD EPYC).", "r²SCAN+rVV10 single points in VASP (8 atoms): 949 s on 16 vCPUs (AMD EPYC).", "rev-vdW-DF2 relaxation in VASP, 6 runs (4 to 8 atoms): 82 to 562 s each on 8 vCPUs (AMD EPYC, Intel Xeon).", "rev-vdW-DF2 relaxation in VASP, 3 runs (8 atoms): 444 to 704 s each on 16 vCPUs (AMD EPYC, Intel Xeon).", "rev-vdW-DF2 single point and bands in VASP (8 atoms): 205 s on 16 vCPUs (AMD EPYC).", "rev-vdW-DF2 single point and bands with spin–orbit coupling in VASP (8 atoms): 598 s on 32 vCPUs (Intel Xeon).", "rev-vdW-DF2 single points in VASP (8 atoms): 615 s on 8 vCPUs (AMD EPYC).", "optB86b-vdW relaxation in VASP, 6 runs (4 to 8 atoms): 91 to 664 s each on 8 vCPUs (AMD EPYC, Intel Xeon).", "optB86b-vdW relaxation in VASP, 3 runs (8 atoms): 454 to 601 s each on 16 vCPUs (AMD EPYC).", "optB86b-vdW single point and bands in VASP (8 atoms): 165 s on 16 vCPUs (AMD EPYC).", "optB86b-vdW single points in VASP (8 atoms): 858 s on 8 vCPUs (AMD EPYC).", "LDA relaxation in VASP, 6 runs (4 to 8 atoms): 37 to 293 s each on 8 vCPUs (AMD EPYC, Intel Xeon).", "LDA relaxation in VASP, 3 runs (8 atoms): 540 to 704 s each on 16 vCPUs (AMD EPYC).", "LDA single point and bands in VASP (8 atoms): 131 s on 16 vCPUs (AMD EPYC).", "LDA single points in VASP (8 atoms): 378 s on 8 vCPUs (AMD EPYC).", "HSE06-D3(BJ) single point in VASP, 3 runs (8 atoms): 1,569 to 3,373 s each on 32 vCPUs (AMD EPYC).", "r²SCAN+rVV10 single points with spin in VASP (8 atoms): 985 s on 16 vCPUs (Intel Xeon).", "r²SCAN+rVV10 single points of the layers, together and alone, in VASP (8 atoms): 352 s on 16 vCPUs (AMD EPYC)."]}